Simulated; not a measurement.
{"formula": "Cu(NH3)2Cl2", "space_group": "Cmcm", "property": "magnetic ordering temperature, exchange couplings and magnons", "method": {"name": "r²SCAN+U+rVV10 (U = 3 eV on Cu) fit to collinear orders' energies, with a classical Monte Carlo", "program": "The DFT code and UppASD 6.0.2", "known_error": "Our tests had too few crystals with such spins to give its error."}, "notes": ["The couplings are from the energies of collinear orders, with the relaxed crystal held. 13 runs were made, in cells of up to 44 atoms. The k-meshes have 18 to 36 points.", "The magnons are from linear spin-wave theory without anisotropy.", "Without a U, this fit gave KCuF₃ five times its measured temperature, so with spins on Cu its temperatures may be far too high.", "The Curie–Weiss temperature is much rougher than an ordering temperature, and can have the wrong sign where couplings compete.", "A coupling's neighbours are the number of such pairs that an atom of its first site has, on average.", "With the same couplings, quantum spins S would have mean-field and Curie–Weiss temperatures (S + 1)/S times as large as these classical ones.", "With a U the couplings and magnons may still be too strong. Classical spins order too low, which can hide that in the temperature.", "The remaining notes are on the crystal's structure and ground state.", "In our tests on ten oxides and oxychlorides of divalent Cu, the gap in r²SCAN with a U missed measured ones by 0.4 eV on average, and was from 1.0 too narrow to 0.4 too wide.", "r²SCAN+U+rVV10 can choose the wrong magnetic order, or give one to a crystal that really has none."], "caution": "Some of these results are doubtful; see the notes after them.", "structure": {"cell": {"a": 7.625, "b": 10.68, "c": 5.655}, "sites": [["Cu", "4c", 0, 0.1102, 0.25], ["N", "8g", 0.242, 0.6093, 0.25], ["H", "8g", 0.1958, 0.5196, 0.25], ["H", "16h", 0.1905, 0.3474, 0.6049], ["Cl", "4c", 0, 0.3338, 0.25], ["Cl", "4c", 0, 0.8882, 0.25]], "relaxed_in": "r²SCAN+U+rVV10 (U = 3 eV on Cu)", "starting_structure": "a measured one from the Crystallography Open Database"}, "values": {"neel_temperature_K": 17, "mean_field_temperature_K": 27, "curie_weiss_temperature_K": -24, "model_keeps_the_order": true, "magnon_bandwidth_meV": 15, "fastest_magnon_speed_km_per_s": 11, "slowest_magnon_speed_km_per_s": 1.5, "mean_spins_with_what_they_induce_μB": {"Cu": 1.0}, "chief_couplings": [{"pair": "Cu–Cu", "distance_Å": 3.68, "neighbours": 2, "spins": "parallel", "J_meV": 0.24}, {"pair": "Cu–Cu", "distance_Å": 6.56, "neighbours": 4, "spins": "opposed", "J_meV": -1.65}]}, "ground_state": {"method": "r²SCAN+U+rVV10", "program": "dft", "energy_above_hull_meV_per_atom": 35, "magnetic_order": "antiferromagnetic"}, "notes_on_the_results": {"notes": ["They are fitted to E = −Σ J e·e over pairs of unit vectors, so a positive J favours parallel spins. There are 4 couplings, out to 6.6 Å, which take in those of longer bonds. Of the couplings, 2 are too small to tell from none, and taken as none. The fit misses the energies by 0.16 meV per spin, where those energies span 7.2 meV per spin. So large a misfit could hide weak couplings that matter, so the results are rough.", "All of one atom's couplings add up to: Cu +7.09 meV. In such a sum each counts as positive where it favours this order. In the model, parallel spins lie 6.6 meV per spin above this order, with the structure held.", "In the model this order is stable against every small turn, so no spiral, canting or other order lies lower.", "The remaining notes are on the crystal's structure and ground state.", "The lowest calculated mixture of competing phases rests on the fitted energy of Cu, with which that metal's compounds are usually off by 0.1 eV for each of its atoms, and seldom by over 0.3. Alloys and other metal-rich compounds of Cu are left out in r²SCAN+U+rVV10, and one of them might lower the mixture."]}, "run_times": {"this_property": ["r²SCAN+U+rVV10 single point, 11 runs (44 atoms, spin-polarised): from 10 s to 15 s (both of those: 24 k-points) on 16 vCPUs (AMD EPYC), summing to 2.2 min.", "r²SCAN+U+rVV10 single point, 2 runs (22 atoms, 36 k-points, spin-polarised): 16 to 23 s each on 4 vCPUs (AMD EPYC).", "UppASD, classical Heisenberg Monte Carlo temperature scan with the model's ground state and spin waves (4 spins and 12 couplings per cell, supercells of some thousands of spins): 31 s on 16 vCPUs (AMD EPYC).", "Together these used 46 vCPU-minutes."]}}